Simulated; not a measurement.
{"formula": "BaFeAl3", "space_group": "Pm-3m", "property": "altermagnetism and spin splitting", "method": {"name": "r²SCAN", "program": "dft", "known_error": "Its classing of a given order agreed with a second analysis for all 137 antiferromagnets in our tests, so it is as sure as the calculated order and structure."}, "notes": ["In the calculated order, spins are opposed in all of the Fe–Fe pairs at 4.73 Å and in none at 6.68 Å. The real crystal's pattern can be another.", "The remaining notes are on the crystal's structure and ground state.", "r²SCAN puts the magnetic metals Cr, Fe and Co too low in energy beside many of their compounds, so one that has been made can seem unstable, most of all where that element is among its competing phases.", "r²SCAN can give a metal moments that are too large, or that the real one lacks, and can choose the wrong order."], "values": {"is_altermagnet": false, "largest_spin_moment_within_a_sphere_μB": 1.45}, "structure": {"cell": {"a": 4.727}, "sites": [["Ba", "1a", 0, 0, 0], ["Fe", "1b", 0.5, 0.5, 0.5], ["Al", "3c", 0, 0.5, 0.5]], "relaxed_in": "r²SCAN", "starting_structure": "a calculated one from the Alexandria database"}, "ground_state": {"method": "r²SCAN", "program": "dft", "energy_above_hull_meV_per_atom": 108, "magnetic_order": "antiferromagnetic"}, "notes_on_the_results": {"notes": ["It isn't an altermagnet, since a translation takes one spin's atoms to the other's, which makes the two spins' bands the same at every k-point. None of the orders that were searched is one."]}}